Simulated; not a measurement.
{"property": "adsorption energy", "adsorbate": "HBr", "adsorbate_name": "hydrogen bromide", "adsorbate_formula": "HBr", "surface": "α-quartz SiO₂(10-10) with 7.6 vicinal silanols per nm²", "series": ["Adsorption of the hydrogen halides on α-quartz SiO₂(10-10) with 7.6 vicinal silanols per nm², changing the halogen", "Adsorption of HBr on hydroxylated SiO₂, changing its form and face"], "definition": "The energy of the slab with one adsorbate, less those of the relaxed clean slab and the free adsorbate, so that a negative one means binding. It has no zero-point, thermal or spin–orbit term.", "method": "Plane-wave PAW DFT, with a dipole correction and Gaussian smearing of 0.01 eV, extrapolated to none. r²SCAN+rVV10 relaxed the slabs at a cutoff of 570 eV with the Γ point. rev-vdW-DF2, RPBE-D3, HSE06-D3 and ωB97M-V are self-consistent single points on those structures, at 510 eV (570 for ωB97M-V). D3 is the dftd3 library's, with zero damping for RPBE and Becke–Johnson damping for HSE06. The free adsorbate is in a box, at Γ. The DFT code's cutoffs are the middle of a smooth edge, and its single points have its search for lower electronic states. The slab's runs have no spin, and that with the adsorbate was tested for a magnetic state.", "slab": "The slab was cut from the bulk crystal, with six planes of Si. Its lowest layers are held at the bulk's places, and their cut bonds are capped with OH. Its top was annealed with the learned potential PET-MAD-S 1.6, and r²SCAN+rVV10 then chose among several forms. Its cell has 30 Si, 70 O and 20 H, and one adsorbate on one side, which is 0.76 per nm².", "search": "The learned potential PET-MAD with D3 proposed poses from 80 starts and 24 further moves. DFT took a few steps in 10 trials, and went on to relax 4. The search was for the whole molecule, and didn't look for its reactions, whose products may lie much lower. Starts were put in contact, so a barrier may lie between the gas and a structure here.", "known_errors": "Against 14 measured energies of small molecules on hydroxylated silica, r²SCAN+rVV10 failed our check. It missed them by 0.51 eV on average (95% of their mean), mostly binding too strongly, and changes between like cases by 0.30 eV (326%). The other methods' errors in the energies were 83% in rev-vdW-DF2, 78% in RPBE-D3, 101% in HSE06-D3 and 93% in ωB97M-V. All but one of those cases set a powder against the best site of a small patch of glass, which has deep hollows and strained Si. They leave out additions across a Si–O bond, by a rule made after the first results. On quartz, the one crystal, r²SCAN+rVV10's error was 5%. None of those adsorbates had Br. In 76 adsorptions of molecules on silicon and, less often, its oxide and nitride, mostly weak ones, the mean differences from our values corrected to CCSD(T) were 8% (0.05 eV) for r²SCAN+rVV10, 10% for rev-vdW-DF2, 12% for ωB97M-V, 15% for RPBE-D3 and 17% for HSE06-D3. In 70 random cases, two searches that were at least as thorough as this one differed by over 0.05 eV in five (by up to 1.2 eV, or about 50%), and in a sixth only one of them found a minimum with the molecule whole. So a lower structure is missed in a few per cent or more. In 25 cases, 1.3 to 2 times the area moved the energy by 0.02 eV on average (1%), and 0.19 at most. In 27 cases on nine crystalline faces, a slab half as thick again moved it by 0.01 eV on average (1%) and 0.08 at most, but on rutile TiO₂(110) the thickness moved it by up to 0.3 eV (12%).", "adsorption_energy_eV": {"r²SCAN+rVV10": -0.36, "rev-vdW-DF2": -0.32, "RPBE-D3": -0.27, "HSE06-D3": -0.39, "ωB97M-V": -0.25}, "agreement": "The 5 functionals agree on the sign. They span 0.14 eV, or 39% of r²SCAN+rVV10's value.", "in_r²SCAN+rVV10": {"geometry": {"about": "A bond here is a distance within 0.4 Å of the sum of two covalent radii, or 0.3 Å with H.", "binding": "No atom of it is within bonding distance of the surface. It donates 1 hydrogen bond and accepts 1 hydrogen bond.", "hydrogen_bonds_ang": [{"adsorbate Br–H···O": 1.63}, {"surface O–H···Br": 2.26}], "height_of_its_lowest_Br_over_the_outermost_O_ang": 2.39, "its_most_changed_bonds_free_and_adsorbed_ang": {"Br–H": [[1.418, 1.48]]}, "largest_move_in_the_slab_but_for_H_ang": {"O": 0.36}, "shortest_distance_to_its_periodic_images_ang": 10.26}, "parts_of_the_energy_eV": {"straining_the_slab": 0.18, "straining_the_adsorbate": 0.05, "joining_the_two_in_those_shapes": -0.59}, "rVV10's_term_within_the_whole_eV": -0.12, "bader_charges_e": {"net_on_the_adsorbate's_atoms": -0.01, "at_its_closest_bonds_before_and_after": {"adsorbate H": [0.13, 0.31], "surface O (which had bonds to 1 H and 1 Si)": [-1.49, -1.47], "surface H (which had bonds to 1 O)": [0.64, 0.62], "adsorbate Br": [-0.13, -0.32]}}, "dipole_of_the_free_adsorbate_debye": 0.83, "shift_of_the_vacuum_level_on_adsorption_eV": 0.13, "vibrations": {"about": "Harmonic and unscaled. The slab is fixed. Modes against the surface are rough, and those under 100 cm⁻¹ aren't listed.", "free_per_cm": [2640], "adsorbed_per_cm": [1937, 700, 593], "change_of_zero_point_energy_on_adsorption_eV": 0.05}, "other_relaxed_structures": [{"binding": "No atom of it is within bonding distance of the surface. It donates 1 hydrogen bond and accepts 1 hydrogen bond.", "energy_from_the_same_zero_eV": -0.32}], "structure": {"about": "In Å, from the slab's nearest atom, with z along the outward normal.", "cell_ang": [[11.121, 0.0, 0.0], [0.937, 11.766, 0.0], [0.0, 0.0, 26.0]], "adsorbate": ["Br 1.93 0.92 2.24", "H 1.00 0.35 1.23"], "nearest_atoms_of_the_slab": ["O 0.00 0.00 0.00", "H -0.38 0.91 -0.11", "H 3.23 0.47 0.46", "Si 0.18 -0.89 -1.35", "O 3.63 0.09 -0.35", "O -0.81 2.48 -0.35", "O 1.19 -2.09 -1.02", "H -1.73 2.63 -0.05", "O 0.77 0.04 -2.54", "H 4.29 -1.43 -0.01"]}}, "orbital_levels_from_the_vacuum_eV": {"about": "A thin slab's edges differ from a thick crystal's, and may be those of either face. An empty level within 1.2 eV of the vacuum is left out.", "r²SCAN+rVV10": {"clean_slab_over_the_whole_zone": {"highest_filled": -8.49, "lowest_empty": -2.05}, "free_adsorbate": {"highest_filled": -7.74}, "with_the_adsorbate_on_the_mesh": {"highest_filled": -7.8, "lowest_empty": -2.17, "shares_of_those_on_the_adsorbate": [0.96, 0.01]}}, "HSE06": {"clean_slab_over_the_whole_zone": {"highest_filled": -9.4, "lowest_empty": -1.85}, "free_adsorbate": {"highest_filled": -8.37}, "with_the_adsorbate_on_the_mesh": {"highest_filled": -8.38, "lowest_empty": -1.97, "shares_of_those_on_the_adsorbate": [0.96, 0.0]}}}, "runs_below": "They are those on the slab with its adsorbate, and any that ran out of memory. The references' had like inputs, and are left out with their warnings. The first steps were stopped after six on purpose, which the DFT code can call a failure.", "run_times": ["search for poses with the learned potential PET-MAD-S 1.6.0 and D3 (122 atoms): 1,011 s on 16 vCPUs (AMD EPYC).", "r²SCAN+rVV10 first steps from several poses in the DFT code, 3 runs (122 atoms): 178 to 361 s each on 8 vCPUs (AMD EPYC, Intel Xeon).", "r²SCAN+rVV10 relaxation, 3 runs (122 atoms): 46 to 176 s each on 8 vCPUs (AMD EPYC, Intel Xeon).", "r²SCAN+rVV10 forces at displaced structures, for vibrations, in the DFT code (122 atoms): 455 s on 8 vCPUs (Intel Xeon).", "r²SCAN+rVV10 single point, 2 runs (122 atoms): 125 to 201 s each on 8 vCPUs (Intel Xeon).", "rev-vdW-DF2 and RPBE single points (122 atoms): 44 s on 8 vCPUs (Intel Xeon).", "HSE06 single point (122 atoms): 192 s on 8 vCPUs (AMD EPYC).", "ωB97M-V single point (122 atoms): 605 s on 8 vCPUs (Intel Xeon)."]}